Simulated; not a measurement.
{"formula": "Li3Ti2V2O8", "space_group": "C2/m", "property": "refractive index and optical absorption", "method": {"name": "r²SCAN+U by independent particles, moved to HSE06's gap, without excitons, local fields, phonons or spin–orbit coupling", "program": "dft", "known_error": "We have no test on magnets, and in our tests on 54 other crystals with direct gaps over 1.2 eV, it missed the refractive index measured below the gap by 3% on average."}, "notes": ["HSE06 can hold up moments and open a false gap in a compound that is really a metal, as many with one d electron or a mixed valence are.", "The onsets share the error of HSE06's gap. In our tests on seven magnetic oxides of Ti or V, HSE06's gap was 0.9 to 2.2 eV wider than the measured one.", "The remaining notes are on the crystal's structure and ground state.", "In our tests on oxides, the gap in r²SCAN with a U missed measured ones by 0.5 eV on average, and was about as often too wide as too narrow.", "r²SCAN+U can choose the wrong magnetic order, or give one to a crystal that really has none."], "caution": "Some of these results are doubtful; see the notes after them.", "values": {"refractive_index_at_long_wavelengths": 2.52, "electronic_permittivity": 6.37, "refractive_index_at_589_nm": 2.53, "refractive_index_at_589_nm_by_polarisation": {"at 55° from c": 2.68, "along b": 2.47, "at 19° from a": 2.66}, "birefringence_at_long_wavelengths": 0.434, "birefringence_at_589_nm": 0.208, "abbe_number": null, "onset_of_direct_absorption_at_1_per_μm_eV": 1.26, "onset_above_band_gap_eV": 0.29, "onset_of_direct_absorption_at_10_per_μm_eV": 1.69, "direct_absorption_at_589_nm_per_μm": 30, "efficiency_of_an_ideal_solar_cell_0.5_μm_thick_by_direct_absorption_percent": 22.7}, "structure": {"cell": {"a": 10.205, "b": 5.916, "c": 5.952, "beta": 125.9}, "sites": [["Li", "2a", 0, 0, 0], ["Li", "4f", 0.25, 0.25, 0.5], ["Ti", "4e", 0.25, 0.25, 0], ["V", "2b", 0, 0.5, 0], ["V", "2d", 0, 0.5, 0.5], ["O", "4i", 0.2495, 0, 0.2283], ["O", "4i", 0.2533, 0, 0.7797], ["O", "8j", 0.0116, 0.2676, 0.7747]], "relaxed_in": "r²SCAN+U (U = 1.4 eV on Ti and 1 eV on V)", "starting_structure": "a calculated one from the Materials Project"}, "ground_state": {"method": "r²SCAN+U", "program": "dft", "energy_above_hull_meV_per_atom": 62, "magnetic_order": "antiferromagnetic"}, "notes_on_the_results": {"notes": ["Every transition is moved up by 0.66 eV, which makes the least direct gap 1.26 eV, as in HSE06. The band gap in HSE06 is 0.97 eV, and without phonons nothing is absorbed between the two.", "The transition across r²SCAN+U's least direct gap is weak: its Kane energy 2|p|²/m is 0.09 eV, as a mean over polarisations. No transition at that point up to 3.0 eV higher has a mean Kane energy of 1 eV.", "Some polarisation reaches 1 per μm at 1.26 eV, and at 1.43 eV all of them do, a spread of 0.17 eV. The first polarisation lies nearly perpendicular to the ab plane and the last along b, 90° apart.", "Up to 8 eV, the mean ε₂, smoothed by 0.1 eV, has peaks of 6.7 at 2.1 eV and 4.1 at 5.4 eV.", "Light of 589 nm lies above the direct gap, so the index there is the real part of a complex one, which we haven't tested and which can change fast with the wavelength. The mean index doesn't rise from 656 nm to 486, where it is 3.00 and 1.75, so it has no Abbe number.", "Sunlight (AM1.5G) offers 49.7 mA/cm² above the band gap of 0.97 eV, of which a film 500 nm thick on a mirror, with no reflection at its front, absorbs 36.5 by direct transitions. With only the radiative loss of a perfect absorber with that gap, a film's efficiency would be 22.7%. That is as uncertain as the absorption near the edge.", "The shift exceeds the gap that it corrects, so the strength of the absorption near the edge is uncertain. Where that absorption is strong, the index is uncertain too, even at long wavelengths. In a magnet one shift for all transitions is crude, and those within an ion's own shell, which colour many such crystals, are missing."]}, "run_times": {"this_property": ["HSE06 single point with band energies, 2 runs (30 atoms, 24 k-points, bands at 4 k-points, spin-polarised): 40 s to 2.1 min each on 16 vCPUs.", "PBEsol+U single point, 2 runs (30 atoms, 8 k-points, spin-polarised): 16 to 21 s each on 4 vCPUs (Intel Xeon).", "PBEsol+U search for the lowest filling of the orbitals (30 atoms, 8 k-points, spin-polarised, light settings): 2.2 min on 4 vCPUs (Intel Xeon).", "r²SCAN+U single point with independent-particle optics (30 atoms, 150 k-points, 75-point k-mesh for the optics, 219 bands, k·p interpolation between the k-points, spin-polarised): 55 s on 16 vCPUs (AMD EPYC).", "r²SCAN+U single point with independent-particle optics (30 atoms, 150 k-points, 1 k-point for the optics, 77 empty bands, spin-polarised): 67 s on 16 vCPUs (Intel Xeon).", "Together these used 88 vCPU-minutes."]}}